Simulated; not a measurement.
{"formula": "Zr4Pt", "space_group": "I4/m", "property": "optical response and colour of a metal", "method": {"name": "r²SCAN", "program": "dft", "known_error": "In our tests on 21 metals, its reflectance near 633 nm missed the measured one by 4 percentage points in the median, but by 19 to 28 in copper, TiN and AuAl₂, and in an earlier test by 38 in VN."}, "notes": ["The spectrum is that of independent particles, without local fields or spin–orbit coupling. The free electrons' damping isn't calculated, but taken as 0.1 eV. The transitions between bands are smeared by 0.1 eV, and their lifetimes, which would smooth peaks and dips, are left out.", "A reflectance is a flat surface's at normal incidence, and the colour is that of its mirror reflection in daylight. They and ε are means over polarisations. The film is free-standing and has that mean ε, and the sunlight is AM1.5G. The sphere is far smaller than the wavelength, and a value for a range is a mean over photon energy.", "The lowest plasmon is taken as the first energy at which ε₁ rises through zero with an ε₂ under 2, or under 5 if that zero is sharp. The strongest peak of energy loss can lie far higher. Over 8 eV ε₁ often grazes zero, so the plasmon can be many eV wide, and another zero could have counted. Its energy hasn't been tested against measurement."], "caution": "The crystal's structure or ground state is in some doubt; see the notes after the results.", "values": {"unscreened_plasma_energy_of_free_electrons_eV": 3.96, "least_unscreened_plasma_energy_over_polarisations_eV": 3.58, "polarisation_of_plasmon_and_onset": "along c", "lowest_plasmon_eV": 16.46, "interband_onset_eV": null, "reflectance_percent": {"450 nm": 56, "550 nm": 58, "633 nm": 62, "650 nm": 63}, "permittivity_at_633_nm": {"ε1": -7.3, "ε2": 21}, "interband_ε2": {"0.5 eV": 95, "0.75 eV": 72, "1 eV": 49, "1.25 eV": 35, "1.5 eV": 33, "2 eV": 20, "3 eV": 13, "5 eV": 11}, "plasmonic_quality_−ε1/ε2_at_633_nm": 0.35, "colour_CIELAB": {"L*": 81, "a*": 2, "b*": 2, "C*": 3}, "sunlight_absorbed_by_an_opaque_piece_percent": 36, "daylight_through_a_10_nm_film_percent": 23, "width_of_hyperbolic_range_eV": 0.0, "absorption_of_a_small_sphere_in_water_um2_per_um3": {"400 to 700 nm": 15, "700 to 1350 nm": 4.0}, "mean_interband_ε2_from_800_to_2500_nm": 54}, "structure": {"cell": {"a": 7.856, "c": 3.413}, "sites": [["Zr", "8h", 0.2157, 0.4121, 0], ["Pt", "2a", 0, 0, 0]], "relaxed_in": "r²SCAN", "starting_structure": "a calculated one from the Alexandria database"}, "ground_state": {"method": "r²SCAN", "program": "dft", "energy_above_hull_meV_per_atom": 65, "magnetic_order": "none"}, "notes_on_the_results": {"notes": ["The free electrons' plasma energy is 3.96 eV (3.6 across c and 4.6 along c). The plasmon is given for light polarised along c, where the crystal conducts best. With the transitions between bands, the lowest plasmon lies at 16.46 eV, where that polarisation's ε₁ rises through zero and ε₂, with the free electrons' part, is 0.83.", "For light polarised along c, the ε₂ of the transitions between bands is already over 1 at 0.3 eV, the lowest energy that is looked at, so no onset is given. A clear window, in which it stays under 1 just above the plasmon, is looked for only where the plasmon lies under 5 eV.", "At 633 nm, depending on the polarisation, it reflects 59% across c and 68% along c, a contrast of 9 points.", "The absorption of a small sphere of it in water has no strong, clear peak between 0.5 and 5 eV, but rises to 47 μm² per μm³ by 5 eV. The sphere's plasmon needs ε₁ near −3.5 and a small ε₂.", "The remaining notes are on the crystal's structure and ground state.", "Learned potentials relaxed some other structures of this formula and put them higher, and DFT didn't calculate them, so one may still be lower."]}, "run_times": {"this_property": ["r²SCAN single point with independent-particle optics (5 atoms, 648 k-points, 90 bands, k·p interpolation between the k-points): 47 s on 4 vCPUs (AMD EPYC)."]}}